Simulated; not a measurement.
{"formula": "Cu8As2P", "space_group": "Immm", "property": "plasma frequency and Fermi velocity", "method": {"name": "r²SCAN", "program": "The DFT code and BoltzTraP2 26.3.1", "known_error": "In our tests on 28 metals, its plasma frequencies missed the measured ones by 13% in the median and were mostly too high, most of all in the magnets Fe and FeSn, at 1.7 and 2.6 times the measured."}, "notes": ["BoltzTraP2 interpolated the bands from 578 irreducible k-points. The sums over the Fermi surface are at 300 K, without spin–orbit coupling. The plasma frequency is Drude's, unscreened. All electrons are taken to have one mean free path λ, which isn't calculated. Correlations that make electrons heavier are left out."], "structure": {"cell": {"a": 3.801, "b": 6.8, "c": 11.261}, "sites": [["Cu", "4g", 0, 0.2295, 0], ["Cu", "4i", 0, 0, 0.1843], ["Cu", "8l", 0, 0.257, 0.3443], ["As", "4j", 0.5, 0, 0.3424], ["P", "2b", 0, 0.5, 0.5]], "relaxed_in": "r²SCAN", "starting_structure": "a calculated one from the Alexandria database"}, "values": {"plasma_frequency_eV": 4.67, "rms_fermi_velocity_1e5_m_per_s": 7.08, "resistivity_times_mean_free_path_1e-16_ohm_m2": 16.9, "lowest_plasma_frequency_eV": 4.27, "highest_plasma_frequency_eV": 4.94, "resistivity_times_mean_free_path_along_best_axis_1e-16_ohm_m2": 14.8, "resistivity_times_mean_free_path_along_worst_axis_1e-16_ohm_m2": 21.0}, "ground_state": {"method": "r²SCAN", "program": "dft", "energy_above_hull_meV_per_atom": 97, "magnetic_order": "none"}, "notes_on_the_results": {"notes": ["The plasma frequency is 4.94 eV along a, 4.78 along c and 4.27 along b, with a root mean square of 4.67. On their own k-mesh, these sums have 0.22 states per eV and atom at the Fermi level.", "The resistivity times λ is 14.8 × 10⁻¹⁶ Ω m² along a, 16.0 along c and 21.0 along b, with a harmonic mean of 16.9."]}, "run_times": {"this_property": ["r²SCAN single point with band energies, 5 runs (11 atoms, 300 k-points): from 7 s (bands at 93 k-points) to 49 s (bands at 578 k-points) on 16 vCPUs, summing to 2.7 min.", "BoltzTraP2, band interpolation and Boltzmann transport, 3 runs (11 atoms, 6 bands): from 5 s (93 irreducible k-points) to 9 s (578 irreducible k-points) on 4 vCPUs (AMD EPYC), summing to 20 s.", "Together these used 45 vCPU-minutes."]}}